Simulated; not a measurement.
{"material": "amorphous Ho₀.₉Ta₀.₁O₁.₆ on 4H-SiC", "family": "amorphous insulators on GaN and silicon carbide", "design": {"channel": "4H-SiC", "host": "Ho", "guest": "Ta", "share": 0.1, "nitrogen": 0}, "what": "one cell of amorphous Ho₀.₉Ta₀.₁O₁.₆", "formula": "Ho34Ta4O61", "method": "Quenched from the melt with the learned potential PET-MAD, which also gave the vibrations, and relaxed with its cell in r²SCAN (our DFT code). The gap with vibrations is from one snapshot, so its difference from the gap at rest is noisy. A gap is at Γ. It passes over one filled level for every 20 anions, and up to as many empty ones that are spread over fewer than ten atoms. The optical permittivity is from r²SCAN in VASP.", "check_against_measurements": {"summary": "Barriers for holes were compared with 18 photoemission values from three groups, mostly of simple oxides on GaN. A change of insulator within one group's values was 0.63 eV off, against 1.03 eV for predicting no change, but among the metal oxides alone it was hardly better than predicting no change. Barriers for electrons failed the same check (1.6 eV off, no better than no change), and oxynitrides, the interface's own dipole and the other properties are unchecked.", "properties": {"barrier for holes": {"bar": "missed, with an error in a change of 0.63 eV, where 0.5 was allowed and predicting no change gives 1.03", "least_change_taken_as_resolved": "0.65 eV"}}, "failed": {"barrier for electrons": "an error in a change of 1.63 eV, against a bar of 0.50 and 1.60 for predicting no change"}}, "known_limit": "Against 12 measured cases on GaN and SiC, ten of this method's conduction edges were within about 0.8 eV, as often high as low. MgO's was about 3 eV too low, and that of an oxide of Al and Ti 1.5 eV too high. So a change in the barrier for electrons between insulators was no better than predicting none. Where our DFT code holds a lanthanide's 4f shell in the core, it uses pslibrary's PAW files with an added f projector. That projector was set by agreement with VASP, so a repeat in VASP isn't wholly independent.", "caveats": ["The learned potential treated Ho as Y. DFT has Ho with its 4f shell in the core, so the edges leave out any 4f levels.", "By our own rule, a cell is partly crystallised if its cations' strongest Bragg peak is over half a perfect crystal's. Glassy ones have 0.15 to 0.4 of it, and some lie between.", "The hybrid's gaps of these glasses can miss those of real films by about 2 eV either way. Silica's is 9.9 eV against a measured 8.9 (Afanas'ev and Stesmans, 2000), and MgO's barriers on GaN are 2.3 eV for holes and 0.1 for electrons, against a measured 1.2 and 2.8 (Supardan and colleagues, 2019)."], "quench_ps": 13.8, "partly_crystallised": true, "density_g_cm3": 8.635, "optical_permittivity_zz": 3.831, "gap_ev": {"r2scan": 4.164, "hse06": 5.153, "dielectric_dependent_pbe0": 6.009, "dielectric_dependent_pbe0_with_vibrations": 5.738}, "cations": {"Ho": {"anions_around": 6.176, "median_bond_angstrom": 2.28}, "Ta": {"anions_around": 6.0, "median_bond_angstrom": 1.983}}, "largest_force_left_ev_angstrom": 0.041, "structure_from_learned_potential": {"lattice_angstrom": [[11.297, 0.0, 0.0], [0.0, 11.297, 0.0], [0.0, 0.0, 11.297]], "sites_fractional": [["O", 0.8949, 0.5743, 0.8019], ["Ho", 0.0217, 0.9004, 0.3498], ["Ho", 0.3032, 0.4199, 0.5552], ["O", 0.7498, 0.587, 0.0122], ["O", 0.7208, 0.853, 0.9141], ["O", 0.4673, 0.5148, 0.535], ["O", 0.8911, 0.2996, 0.3804], ["Ho", 0.5904, 0.1762, 0.0826], ["O", 0.8861, 0.0598, 0.8586], ["O", 0.4907, 0.7657, 0.5711], ["Ho", 0.5428, 0.6459, 0.4032], ["O", 0.9623, 0.7522, 0.9808], ["O", 0.9606, 0.5479, 0.5204], ["O", 0.2716, 0.7562, 0.6659], ["O", 0.9374, 0.4741, 0.2002], ["Ho", 0.541, 0.8929, 0.9579], ["O", 0.3776, 0.9141, 0.8389], ["O", 0.5576, 0.8142, 0.1582], ["Ho", 0.705, 0.9276, 0.2745], ["O", 0.9663, 0.083, 0.592], ["O", 0.4824, 0.0142, 0.1121], ["Ho", 0.9042, 0.1737, 0.2088], ["O", 0.3516, 0.4766, 0.7458], ["O", 0.2189, 0.335, 0.0429], ["Ho", 0.743, 0.4145, 0.3234], ["O", 0.4846, 0.4473, 0.0316], ["O", 0.0674, 0.2882, 0.7961], ["O", 0.3133, 0.2418, 0.469], ["Ho", 0.4944, 0.1617, 0.4304], ["Ta", 0.0382, 0.6519, 0.8573], ["Ho", 0.8544, 0.9362, 0.0181], ["Ho", 0.3677, 0.404, 0.1708], ["O", 0.6429, 0.2894, 0.4397], ["O", 0.3415, 0.2555, 0.8416], ["O", 0.4343, 0.5627, 0.2537], ["O", 0.6965, 0.5876, 0.2389], ["O", 0.5678, 0.0792, 0.8883], ["Ho", 0.4217, 0.1043, 0.7593], ["O", 0.092, 0.2743, 0.24], ["O", 0.5272, 0.7025, 0.8984], ["O", 0.0739, 0.7444, 0.2153], ["Ho", 0.8065, 0.1541, 0.4923], ["Ho", 0.1066, 0.6856, 0.5679], ["O", 0.1811, 0.797, 0.4295], ["Ta", 0.0802, 0.4008, 0.1149], ["Ho", 0.2465, 0.6672, 0.2919], ["Ho", 0.9651, 0.4118, 0.6776], ["O", 0.1941, 0.737, 0.9029], ["Ho", 0.1389, 0.1455, 0.5628], ["Ho", 0.3378, 0.886, 0.5074], ["O", 0.1817, 0.4881, 0.222], ["Ho", 0.8148, 0.685, 0.5169], ["O", 0.14, 0.0513, 0.3987], ["O", 0.9625, 0.2918, 0.0373], ["Ho", 0.249, 0.1396, 0.2734], ["Ho", 0.6238, 0.9088, 0.5665], ["O", 0.2264, 0.997, 0.6673], ["O", 0.5499, 0.2528, 0.7], ["O", 0.8746, 0.0393, 0.342], ["O", 0.6474, 0.0415, 0.419], ["Ho", 0.9033, 0.9313, 0.6875], ["Ho", 0.7193, 0.6741, 0.8374], ["O", 0.2497, 0.9815, 0.166], ["Ho", 0.4454, 0.645, 0.715], ["O", 0.9556, 0.8175, 0.5118], ["Ho", 0.1444, 0.8515, 0.0655], ["O", 0.405, 0.7862, 0.346], ["Ho", 0.2094, 0.4001, 0.8546], ["Ho", 0.5617, 0.6216, 0.0991], ["Ta", 0.4011, 0.8985, 0.2093], ["Ho", 0.501, 0.3802, 0.8496], ["Ho", 0.6329, 0.4055, 0.598], ["Ho", 0.7213, 0.1665, 0.7877], ["O", 0.6857, 0.7915, 0.4177], ["O", 0.1155, 0.5475, 0.7408], ["O", 0.7571, 0.7825, 0.6696], ["O", 0.3913, 0.011, 0.3451], ["Ho", 0.0461, 0.1403, 0.9242], ["O", 0.4381, 0.2373, 0.2306], ["O", 0.4627, 0.0264, 0.5839], ["Ho", 0.0493, 0.4246, 0.3897], ["O", 0.7337, 0.2979, 0.167], ["O", 0.8014, 0.3061, 0.6611], ["O", 0.317, 0.7722, 0.128], ["O", 0.6071, 0.525, 0.7542], ["Ho", 0.7965, 0.4004, 0.0197], ["O", 0.7411, 0.0364, 0.6483], ["O", 0.1348, 0.9687, 0.8932], ["O", 0.6702, 0.2965, 0.9295], ["O", 0.1038, 0.3403, 0.5541], ["Ta", 0.2262, 0.8709, 0.788], ["O", 0.0702, 0.5181, 0.9812], ["O", 0.8531, 0.838, 0.1977], ["Ho", 0.8848, 0.6613, 0.1482], ["O", 0.7026, 0.5358, 0.4757], ["O", 0.2033, 0.5488, 0.4547], ["O", 0.7398, 0.0581, 0.1201], ["O", 0.0401, 0.7845, 0.7419], ["O", 0.0078, 0.0395, 0.0954]]}, "structure_after_r2scan": {"lattice_angstrom": [[11.516, -0.053, -0.467], [-0.053, 10.89, 0.063], [-0.467, 0.063, 11.224]], "sites_fractional": [["O", 0.8911, 0.5539, 0.8202], ["Ho", 0.0052, 0.9123, 0.342], ["Ho", 0.2927, 0.4133, 0.574], ["O", 0.7628, 0.5948, 0.0162], ["O", 0.7115, 0.8618, 0.9102], ["O", 0.4535, 0.4779, 0.5205], ["O", 0.8706, 0.309, 0.3729], ["Ho", 0.6054, 0.1913, 0.0572], ["O", 0.8894, 0.0622, 0.859], ["O", 0.4869, 0.7507, 0.5853], ["Ho", 0.5209, 0.634, 0.424], ["O", 0.9632, 0.762, 0.9686], ["O", 0.9485, 0.5471, 0.523], ["O", 0.2651, 0.7468, 0.6673], ["O", 0.0023, 0.5107, 0.2126], ["Ho", 0.5408, 0.8976, 0.966], ["O", 0.3807, 0.8935, 0.8375], ["O", 0.5468, 0.8058, 0.1587], ["Ho", 0.6928, 0.9461, 0.2635], ["O", 0.9625, 0.0816, 0.5836], ["O", 0.5189, 0.0238, 0.1448], ["Ho", 0.8982, 0.1933, 0.2094], ["O", 0.3485, 0.4904, 0.7588], ["O", 0.2151, 0.3018, 0.0527], ["Ho", 0.711, 0.4179, 0.3191], ["O", 0.4937, 0.3638, 0.0326], ["O", 0.0656, 0.2939, 0.8062], ["O", 0.3222, 0.2166, 0.5553], ["Ho", 0.4774, 0.1612, 0.4469], ["Ta", 0.0381, 0.6473, 0.8593], ["Ho", 0.8563, 0.9425, 0.0164], ["Ho", 0.3925, 0.3971, 0.1783], ["O", 0.632, 0.2864, 0.4406], ["O", 0.3358, 0.2593, 0.824], ["O", 0.5313, 0.5186, 0.2512], ["O", 0.7714, 0.6043, 0.2651], ["O", 0.5581, 0.0859, 0.8872], ["Ho", 0.4047, 0.1068, 0.7343], ["O", 0.0913, 0.2902, 0.2575], ["O", 0.5391, 0.6943, 0.9233], ["O", 0.0696, 0.7739, 0.2087], ["Ho", 0.7933, 0.1557, 0.4886], ["Ho", 0.0941, 0.6854, 0.5664], ["O", 0.1663, 0.8036, 0.4326], ["Ta", 0.1033, 0.4073, 0.1254], ["Ho", 0.2181, 0.6761, 0.2947], ["Ho", 0.9605, 0.4044, 0.6773], ["O", 0.1926, 0.7359, 0.9095], ["Ho", 0.1349, 0.1389, 0.5538], ["Ho", 0.3343, 0.8724, 0.5127], ["O", 0.2362, 0.5008, 0.1938], ["Ho", 0.806, 0.6843, 0.4683], ["O", 0.1263, 0.0635, 0.3796], ["O", 0.9696, 0.3022, 0.0443], ["Ho", 0.2262, 0.1361, 0.2433], ["Ho", 0.6224, 0.8981, 0.5583], ["O", 0.2306, 0.991, 0.6594], ["O", 0.5452, 0.246, 0.6935], ["O", 0.8567, 0.0505, 0.3373], ["O", 0.6328, 0.0426, 0.4145], ["Ho", 0.9042, 0.9262, 0.6771], ["Ho", 0.7232, 0.677, 0.8291], ["O", 0.2834, 0.9993, 0.1234], ["Ho", 0.4378, 0.6627, 0.7488], ["O", 0.9474, 0.8188, 0.5009], ["Ho", 0.1471, 0.8653, 0.0579], ["O", 0.3897, 0.7687, 0.3503], ["Ho", 0.2141, 0.398, 0.8643], ["Ho", 0.6085, 0.6296, 0.1146], ["Ta", 0.4025, 0.9006, 0.2128], ["Ho", 0.4998, 0.3717, 0.8401], ["Ho", 0.6286, 0.4027, 0.6014], ["Ho", 0.7146, 0.1529, 0.7816], ["O", 0.656, 0.7922, 0.4012], ["O", 0.1061, 0.5454, 0.7412], ["O", 0.7642, 0.7705, 0.654], ["O", 0.3688, 0.002, 0.3463], ["Ho", 0.049, 0.1472, 0.9329], ["O", 0.3786, 0.2481, 0.2908], ["O", 0.4675, 0.007, 0.5845], ["Ho", 0.0281, 0.4261, 0.3977], ["O", 0.7459, 0.3249, 0.1478], ["O", 0.7952, 0.2989, 0.6608], ["O", 0.3028, 0.7739, 0.1405], ["O", 0.5976, 0.5319, 0.7559], ["Ho", 0.8163, 0.4092, 0.9875], ["O", 0.7429, 0.0301, 0.6396], ["O", 0.1432, 0.9803, 0.8838], ["O", 0.6852, 0.3013, 0.9065], ["O", 0.0975, 0.3349, 0.5597], ["Ta", 0.2216, 0.867, 0.7866], ["O", 0.0871, 0.5201, 0.9806], ["O", 0.8424, 0.8472, 0.196], ["Ho", 0.9032, 0.6713, 0.1489], ["O", 0.6853, 0.5363, 0.4793], ["O", 0.1868, 0.5462, 0.4511], ["O", 0.756, 0.0748, 0.105], ["O", 0.0451, 0.7855, 0.7368], ["O", 0.0263, 0.0405, 0.1072]]}, "run_times": ["r²SCAN and HSE06 on the channel's crystal in our DFT code (8 atoms): 8 s on 16 vCPUs (Intel Xeon).", "melt, quench and vibrations of the glass with PET-MAD, 6 runs (99 atoms): 1,406 to 3,308 s each on 4 vCPUs (AMD EPYC).", "r²SCAN relaxation of the glass in our DFT code, 6 runs (99 atoms): 141 to 922 s each on 16 vCPUs (Intel Xeon).", "levels of the glass in our DFT code, once with HSE06 and twice with dielectric-dependent PBE0, 6 runs (99 atoms): 280 to 731 s each on 16 vCPUs (Intel Xeon).", "melt and quench of the insulator on the channel with PET-MAD, 10 runs (268 atoms): 1,017 to 1,616 s each on 16 vCPUs (AMD EPYC).", "r²SCAN relaxation of the stack in our DFT code, 10 runs (364 atoms): 247 to 545 s each on 16 vCPUs (Intel Xeon)."]}